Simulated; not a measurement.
{"formula": "MnCuAl2", "space_group": "P4/mmm", "property": "magnetic moments under pressure", "method": {"name": "r²SCAN, from cells of slightly less and more volume with the shape and atoms relaxed, at 0 K", "program": "dft", "known_error": "In our tests of r²SCAN on three strongly magnetic metals, the net moment's fall with pressure was within 12% of the measured one in two of them, but three times too small in YFe₂, and in 29 crystals whose d ln m/d ln V was 1 or more, another meta-GGA found no magnetic order in half, and typically differed by a factor of two in the rest."}, "notes": ["The remaining notes are on the crystal's structure and ground state.", "r²SCAN can give a metal moments that are too large, or that the real one lacks, and can choose the wrong order."], "structure": {"cell": {"a": 3.915, "c": 3.468}, "sites": [["Mn", "1a", 0, 0, 0], ["Cu", "1c", 0.5, 0.5, 0], ["Al", "2e", 0, 0.5, 0.5]], "relaxed_in": "r²SCAN", "starting_structure": "a calculated one from the Alexandria database"}, "values": {"log_moment_slope_with_log_volume": 1.19, "hydrostatic_bulk_modulus_GPa": 114}, "ground_state": {"method": "r²SCAN", "program": "dft", "energy_above_hull_meV_per_atom": 0, "magnetic_order": "ferromagnetic"}, "notes_on_the_results": {"notes": ["With 2% less and more volume (steps of 0.02 in ln V), and the shape and atoms relaxed, in the same magnetic order, the pressure changes by +2.40 and −2.18 GPa, which is a bulk modulus of 114 GPa. Each 1% of volume changes a by 0.26% and c by 0.47%.", "The integral of the spin density's size, which is 0.91 μB per atom, changes by −2.39% when squeezed and by +2.36% when stretched, so d ln m/d ln V is 1.19. The net moment changes by −0.060 and +0.061 μB per formula unit."]}, "run_times": {"this_property": ["r²SCAN relaxation in a fixed cell, 7 runs (4 atoms, 3,744 k-points, spin-polarised, 1 step): 6 to 41 s each on 16 vCPUs, summing to 1.8 min."]}}